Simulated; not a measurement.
{"formula": "SrCaO2", "space_group": "R-3m", "property": "phonon spectrum", "method": {"name": "harmonic phonons by finite displacements in r²SCAN", "program": "The DFT code for the forces and phonopy 4.13 for the interpolation, with our own scripts for the force constants and sums", "known_error": "In our tests of r²SCAN on insulators without moments, the highest optical frequency at Γ, without any longitudinal shift, was typically 1.3% from the measured one (91 crystals) and the entropy at 298 K 1.2% (62), with nine in ten within about 6 and 4%, but one soft polar mode was 30% too low."}, "notes": ["The force constants are from frozen waves at 8 distinct wavevectors, on a superlattice that is at least 14 Å across.", "The LO–TO splitting is from Born charges and ε∞ found by perturbation theory with r²SCAN.", "The optical frequencies at Γ are without the shift of the longitudinal modes.", "The sums over the modes are given whether or not the crystal survives to each temperature, and leave out anharmonicity and thermal expansion.", "An instability between the calculated wavevectors could be missed, as could a weak one to a uniform strain.", "The Debye temperature is that of a Debye spectrum with the same mean frequency, and can lie far from the usual one, which rests on the sound waves.", "The dispersion's lines are in the reciprocal axes of the conventional cell, and run from Γ up to the wave that doubles the primitive cell. A point with * is interpolated, which is least sure for the lowest branches, and can make a real mode imaginary. At ζ = 0 the longitudinal modes have their shift for that direction.", "Wavevectors q are in the reciprocal axes of the conventional cell.", "The remaining notes are on the crystal's structure and ground state.", "The gap in r²SCAN is typically 20 to 30% too narrow, by our tests."], "caution": "The crystal's structure or ground state is in some doubt; see the notes after the results.", "values": {"has_imaginary_modes": false, "highest_frequency_cm-1": 520, "optical_frequencies_at_gamma_cm-1": [140, 140, 236, 242, 242, 292, 292, 314, 457], "highest_longitudinal_frequency_at_gamma_cm-1": 520, "frequencies_at_zone_boundary_cm-1": {"q = (0, 0, 3/2)": [87, 87, 121, 121, 160, 224, 266, 266, 269, 269, 482, 510], "q = (0, 1/2, 1)": [117, 119, 168, 179, 242, 269, 271, 290, 294, 298, 370, 455], "q = (1/2, 0, 1/2)": [123, 143, 177, 211, 219, 272, 274, 289, 289, 328, 399, 411]}, "dispersion_cm-1": {"(ζ, 0, 0)": {"ζ = 0": [0, 0, 0, 140, 140, 236, 242, 292, 292, 314, 457, 513], "ζ = 3/8*": [113, 125, 173, 194, 234, 258, 272, 285, 286, 343, 353, 462], "ζ = 3/4": [102, 109, 151, 158, 208, 246, 259, 264, 290, 292, 440, 456], "ζ = 9/8*": [82, 92, 126, 137, 160, 244, 258, 265, 277, 287, 463, 498], "ζ = 3/2": [117, 119, 168, 179, 242, 269, 271, 290, 294, 298, 370, 455]}, "(ζ, ζ, 0)": {"ζ = 0": [0, 0, 0, 140, 140, 236, 242, 292, 292, 314, 457, 513], "ζ = 1/6*": [101, 113, 166, 174, 214, 250, 269, 277, 298, 316, 387, 481], "ζ = 1/4": [124, 149, 190, 212, 229, 249, 287, 291, 323, 324, 340, 441], "ζ = 1/3*": [128, 164, 177, 227, 245, 250, 284, 299, 311, 334, 385, 391], "ζ = 1/2": [117, 119, 168, 179, 242, 269, 271, 290, 294, 298, 370, 455]}, "(0, 0, ζ)": {"ζ = 0": [0, 0, 0, 140, 140, 242, 242, 292, 292, 300, 457, 520], "ζ = 3/8*": [30, 30, 49, 138, 138, 244, 244, 290, 290, 291, 461, 519], "ζ = 3/4*": [56, 56, 97, 133, 133, 248, 248, 270, 286, 286, 470, 516], "ζ = 9/8*": [77, 77, 126, 126, 138, 242, 257, 257, 278, 278, 478, 512], "ζ = 3/2": [87, 87, 121, 121, 160, 224, 266, 266, 269, 269, 482, 510]}}, "density_of_states": {"bin_width_cm-1": 40, "percent_of_modes": [0, 1, 7, 13, 11, 8, 19, 20, 4, 4, 5, 5, 2]}, "mean_frequency_cm-1": 255, "mean_frequency_by_element_cm-1": {"Sr": 154, "Ca": 221, "O": 322}, "debye_temperature_of_the_mean_frequency_K": 489, "widest_gap_cm-1": 0, "zero_point_energy_meV_per_atom": 47.4, "vibrational_free_energy_meV_per_atom": {"50 K": 47, "100 K": 46, "200 K": 35, "298 K": 14, "600 K": -88, "1000 K": -281}, "vibrational_entropy_J_per_K_mol_atoms": {"50 K": 1.1, "100 K": 5.4, "200 K": 15.6, "298 K": 23.7, "600 K": 39.9, "1000 K": 52.4}, "isochoric_heat_capacity_J_per_K_mol_atoms": {"50 K": 3.0, "100 K": 10.3, "200 K": 18.7, "298 K": 21.7, "600 K": 24.1, "1000 K": 24.6}, "isochoric_specific_heat_at_298_K_J_per_g_K": 0.545, "mean_on_site_force_constant_N_per_m": {"Sr": 141, "Ca": 127, "O": 104}, "rms_displacement_along_one_axis_at_298_K_Å": {"Sr": 0.072, "Ca": 0.076, "O": 0.082}, "rms_displacement_along_one_axis_at_0_K_Å": {"Sr": 0.038, "Ca": 0.046, "O": 0.059}, "rms_displacement_by_axis_at_298_K_Å": {"Sr": {"c": 0.074, "perpendicular to c": 0.071}, "Ca": {"c": 0.073, "perpendicular to c": 0.077}, "O": {"c": 0.082, "perpendicular to c": 0.082}}}, "structure": {"cell": {"a": 3.517, "c": 17.289}, "sites": [["Sr", "3a", 0, 0, 0], ["Ca", "3b", 0, 0, 0.5], ["O", "6c", 0, 0, 0.2452]], "relaxed_in": "r²SCAN", "starting_structure": "a calculated one from the Alexandria database"}, "ground_state": {"method": "r²SCAN", "program": "dft", "energy_above_hull_meV_per_atom": 28, "magnetic_order": "none"}, "notes_on_the_results": {"notes": ["The zone's boundary is listed only where a wave doubles the cell. The softest mode there has 94% of its kinetic energy on Sr, and moves the atoms mostly perpendicular to c. Sr moves furthest.", "The spectrum has no gap wider than 6 cm⁻¹.", "The remaining notes are on the crystal's structure and ground state.", "Learned potentials relaxed some other structures of this formula and put them higher, and DFT didn't calculate them, so one may still be lower."]}, "run_times": {"this_property": ["r²SCAN single point, 34 runs: from 5 s (4 atoms, 256 k-points) to 27 s (16 atoms, 64 k-points) on 4 vCPUs (AMD EPYC), summing to 9.1 min.", "r²SCAN DFPT permittivity and Born charges with their ground state (4 atoms, 196 k-points, further k-points of its own for the field's response): 8 s on 4 vCPUs (AMD EPYC).", "phonopy, phonon spectrum and thermal properties from given force constants (4 atoms): 3 s on 4 vCPUs (Intel Xeon).", "phonopy, phonon density of states from given force constants (4 atoms): 3 s on 4 vCPUs (Intel Xeon).", "phonopy, phonon dispersion from given force constants (4 atoms): 2 s on 4 vCPUs (Intel Xeon).", "Together these used 37 vCPU-minutes."]}}